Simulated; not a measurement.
{"formula": "TlPuSn2Br8", "space_group": "P-1", "property": "Mössbauer parameters", "of": {"nucleus": "119Sn"}, "method": {"name": "r²SCAN", "program": "dft", "known_error": "In our tests its isomer shifts missed 27 measured ones by 0.12 mm/s on average, and its splittings were typically a quarter off, and too large for tin(II)."}, "notes": ["The parameters are for atoms at rest. Velocities are for the γ ray of 23.87 keV. They are calculated without the U, on the structure and in the magnetic order that r²SCAN+U gave. The splitting has the sign of eQVzz, for the excited level's tabulated quadrupole moment Q of −132 mb (Stone, IAEA, INDC(NDS)-0833, 2021).", "The hyperfine field rests on the calculated magnetic order, leaves out its orbital and dipolar parts, and isn't given as a value. At Sb in Pd₂MnSb it was 15% too large (Phys. Rev. C 13, OSTI 7362589).", "The isomer shift is against CaSnO₃ or SnO₂, from the density at the nucleus by a straight line that is fitted to the measured shifts of 27 sites. How well it ranks similar crystals hasn't been tested.", "Spin–orbit coupling is left out, which can move the gradients at and beside Tl, Pu and Sn. In our tests it moved some heavy elements' by next to nothing, and Bi's in Bi₂Se₃ by over half.", "The gradients are those of the magnetic state, whose order, uneven filling of the orbitals or slight distortion can give a site a gradient or an asymmetry that the structure's symmetry forbids.", "The remaining notes are on the crystal's structure and ground state.", "r²SCAN+U can choose the wrong magnetic order, or give one to a crystal that really has none."], "caution": "The crystal's structure or ground state is in some doubt; see the notes after the results.", "values": {"sites": {"Sn": {"isomer_shift_mm_per_s": 3.98, "quadrupole_splitting_mm_per_s": 0.93, "Vzz_1e21_V_per_m2": -11.2, "asymmetry": 0.18, "Vzz_axis": "towards a neighbouring Br", "contact_hyperfine_field_T": null}}}, "structure": {"cell": {"a": 6.672, "b": 7.234, "c": 9.388, "alpha": 86.12, "beta": 88.35, "gamma": 88.91}, "sites": [["Tl", "1a", 0, 0, 0], ["Pu", "1b", 0, 0, 0.5], ["Sn", "2i", 0.4984, 0.5113, 0.7538], ["Br", "2i", 0.2351, 0.8285, 0.2805], ["Br", "2i", 0.2423, 0.3316, 0.4681], ["Br", "2i", 0.2632, 0.3712, 0.0456], ["Br", "2i", 0.2651, 0.8658, 0.7238]], "relaxed_in": "r²SCAN+U (U = 1 eV on Pu)", "starting_structure": "a calculated one from the Alexandria database"}, "ground_state": {"method": "r²SCAN+U", "program": "dft", "energy_above_hull_meV_per_atom": 45, "magnetic_order": "ferromagnetic", "kind_of_order_is_decided_in_this_method": false}, "notes_on_the_results": {"notes": ["At Sn the calculation gives a contact hyperfine field of −3.9 T, counted as positive along the crystal's net spin moment.", "By Löwdin's projections, Sn's valence shell holds 1.92 s and 1.43 p electrons, of which the p orbital along the axis of Vzz holds 0.52 electrons, and the two across it 0.45 each on average. These counts move charge from anions to cations, so they compare only between sites with like neighbours, and to about 0.03 electron. In our tests an imbalance of under 0.2 electron followed the gradient poorly. In a few test crystals an s electron was worth about +3.6 mm/s of shift, and a p electron −0.4.", "The remaining notes are on the crystal's structure and ground state.", "The crystal's relaxation moved far from the starting structure.", "The crystal's relaxation began in space group P2/m with 12 atoms in the primitive cell, and didn't keep that symmetry.", "The ground state's moments on plutonium are the spins alone, without the orbital moments that spin–orbit coupling brings. The real moments on plutonium, and their order, may be quite different, or they may vanish.", "The magnetic order is undecided, since the lowest states are too close to rank with confidence.", "The gap depends on the order: in r²SCAN+U and on the same k-points, another state, with opposed spins and no net moment, has a gap that is 0.11 eV wider.", "The electrons with a U may settle in several states, and this is the lowest that a search found in this cell. An order of f orbitals can distort a crystal far more here than it really does."]}, "run_times": {"this_property": ["r²SCAN single point (12 atoms, 24 k-points, spin-polarised): 69 s on 4 vCPUs (Intel Xeon).", "r²SCAN single point, 2 runs (12 atoms, 90 k-points, spin-polarised): 62 to 63 s each on 16 vCPUs (Intel Xeon).", "r²SCAN single point with electric field gradients (12 atoms, 90 k-points, spin-polarised): 43 s on 16 vCPUs (AMD EPYC).", "Together these used 49 vCPU-minutes."]}}